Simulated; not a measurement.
{"material": "Ga(010) on NiGe(011) (MnP structure)", "family": "metal films on ceramics with which they would react", "design": {"metal": "Ga(010)", "substrate": "NiGe(011)"}, "interface": "Ga(010) on NiGe(011) (MnP structure)", "metal_structure": "α-gallium", "model": "A clean film on a clean face, at 0 K. It is strained to a common cell with at least six of its atoms to a layer, and never to a smaller one or a multiple of that, even where the two lattices match, so it usually meets the face at many different sites. The work of adhesion is the work to part them, or twice the metal's surface energy if that is less. The contact angle follows from it by the Young–Dupré equation.", "method": "r²SCAN+rVV10 with PAW at 450 eV, in the DFT code. The learned potential PET-MAD searched for the face's reconstruction and the film's placing, and DFT relaxed the lowest that it found, with the ceramic's lower half held and the film's outer layers rigid. There is no dipole correction. Each material's crystal and surface energy, and an insulator's band edges, were calculated once beforehand, and aren't among this design's timed runs.", "check_against_measurements": {"summary": "This method failed its check. On 45 pairs that would react, changes in the work of adhesion were 1.3 J/m² from those of liquid drops, mostly read at second hand, where 0.45 was allowed and predicting none gives 0.94. Under half of the large changes had the right sign. The drops' works were divided by 0.78, for temperature. A real drop lies on the products of its reaction, while this film lies on the unreacted crystal. The angle was not scored, and the height and any barrier are unchecked.", "properties": {}}, "warnings": ["To fit the cell, the film is strained by over 7% in one direction, far more than a thick film would hold. The work to part is that strained film's, while the metal's surface energy, which sets the contact angle and caps the work of adhesion, is the unstrained one."], "caution": "Some of these results are doubtful; see the notes after them.", "work_of_adhesion_J_per_m2": 2.02, "work_to_part_J_per_m2": 2.02, "work_to_part_before_sides_relax_J_per_m2": 2.5, "work_to_part_by_PET_MAD_J_per_m2": 1.73, "given_back_as_sides_relax_J_per_m2": {"film": 0.34, "ceramic": 0.14}, "contact_angle_degrees": 58, "metal_surface_energy_J_per_m2": 1.32, "ceramic_surface_energy_mean_of_both_faces_J_per_m2": 1.6, "first_layer_above_highest_ceramic_atom_angstrom": 1.23, "first_layer_to_nearest_ceramic_atom": {"Ga–Ge": {"least_angstrom": 2.47, "mean_angstrom": 2.71, "film_atoms": 14, "film_atoms_near_the_least": 8, "near_means_within_angstrom": 0.35}, "Ga–Ni": {"least_angstrom": 2.37, "mean_angstrom": 2.76, "film_atoms": 14, "film_atoms_near_the_least": 11, "near_means_within_angstrom": 0.35}}, "in_the_top_angstrom_of_a_cell_of_the_bare_face": "2 Ge and 2 Ni", "area_angstrom2": 142.6, "film_principal_strains": [0.0993, -0.075], "angle_as_laid_between_film_shortest_in_plane_bond_and_face_shortest_repeat_degrees": 29.7, "k_mesh": [3, 2, 1], "crystals": ["NiGe is indexed in Pnma, with a = 5.301 Å, b = 3.433 Å, c = 5.782 Å, as DFT relaxed it. It started from the Crystallography Open Database's entry 9008935, which PET-MAD relaxed first.", "Ga is indexed in Cmce, with a = 4.461 Å, b = 7.564 Å, c = 4.491 Å, as DFT relaxed it."], "structure_relaxed_by_PET_MAD": {"cell_angstrom": [[10.602, 0.0, 0.0], [0.0, 13.449, 0.0], [0.0, 0.0, 29.582]], "elements": ["Ge", "Ge", "Ge", "Ge", "Ge", "Ge", "Ge", "Ge", "Ni", "Ni", "Ni", "Ni", "Ni", "Ni", "Ni", "Ni", "Ni", "Ni", "Ni", "Ni", "Ni", "Ni", "Ni", "Ni", "Ge", "Ge", "Ge", "Ge", "Ge", "Ge", "Ge", "Ge", "Ge", "Ge", "Ge", "Ge", "Ge", "Ge", "Ge", "Ge", "Ni", "Ni", "Ni", "Ni", "Ni", "Ni", "Ni", "Ni", "Ni", "Ni", "Ni", "Ni", "Ni", "Ni", "Ni", "Ni", "Ge", "Ge", "Ge", "Ge", "Ge", "Ge", "Ge", "Ge", "Ge", "Ge", "Ge", "Ge", "Ge", "Ge", "Ge", "Ge", "Ni", "Ni", "Ni", "Ni", "Ni", "Ni", "Ni", "Ni", "Ni", "Ni", "Ni", "Ni", "Ni", "Ni", "Ni", "Ni", "Ge", "Ge", "Ge", "Ge", "Ge", "Ge", "Ge", "Ge", "Ga", "Ga", "Ga", "Ga", "Ga", "Ga", "Ga", "Ga", "Ga", "Ga", "Ga", "Ga", "Ga", "Ga", "Ga", "Ga", "Ga", "Ga", "Ga", "Ga", "Ga", "Ga", "Ga", "Ga", "Ga", "Ga", "Ga", "Ga", "Ga", "Ga", "Ga", "Ga", "Ga", "Ga", "Ga", "Ga", "Ga", "Ga", "Ga", "Ga", "Ga", "Ga", "Ga", "Ga", "Ga", "Ga", "Ga", "Ga", "Ga", "Ga", "Ga", "Ga", "Ga", "Ga", "Ga", "Ga", "Ga", "Ga", "Ga", "Ga", "Ga", "Ga", "Ga", "Ga", "Ga", "Ga", "Ga", "Ga", "Ga", "Ga", "Ga", "Ga", "Ga", "Ga", "Ga", "Ga", "Ga", "Ga", "Ga", "Ga", "Ga", "Ga", "Ga", "Ga"], "positions_angstrom": [[4.358, 6.198, 5.501], [4.358, 12.922, 5.501], [9.659, 6.198, 5.501], [9.659, 12.922, 5.501], [3.594, 2.836, 5.5], [3.594, 9.56, 5.5], [8.894, 2.836, 5.5], [8.894, 9.56, 5.5], [10.572, 1.479, 6.398], [10.572, 8.204, 6.398], [5.272, 1.479, 6.398], [5.272, 8.204, 6.398], [2.68, 4.841, 6.398], [2.68, 11.566, 6.398], [7.98, 4.841, 6.398], [7.98, 11.566, 6.398], [5.226, 4.187, 6.594], [5.226, 10.911, 6.594], [10.527, 4.187, 6.594], [10.527, 10.911, 6.594], [2.724, 0.824, 6.593], [2.724, 7.549, 6.593], [8.025, 0.824, 6.593], [8.025, 7.549, 6.593], [1.0, 6.178, 7.316], [1.0, 12.902, 7.316], [6.301, 6.178, 7.316], [6.301, 12.902, 7.316], [1.65, 2.815, 7.316], [1.65, 9.54, 7.316], [6.951, 2.815, 7.316], [6.951, 9.54, 7.316], [4.265, 1.02, 8.42], [4.265, 7.744, 8.42], [9.566, 1.02, 8.42], [9.566, 7.744, 8.42], [3.685, 4.382, 8.421], [3.685, 11.106, 8.421], [8.986, 4.382, 8.421], [8.986, 11.106, 8.421], [0.029, 2.991, 9.187], [0.029, 9.715, 9.187], [5.33, 2.991, 9.187], [5.33, 9.715, 9.187], [2.622, 6.353, 9.187], [2.622, 13.078, 9.187], [7.922, 6.353, 9.187], [7.922, 13.078, 9.187], [5.281, 5.815, 9.525], [5.278, 12.547, 9.504], [10.599, 5.808, 9.538], [10.605, 12.529, 9.527], [2.655, 2.461, 9.518], [2.662, 9.178, 9.51], [7.981, 2.445, 9.54], [7.967, 9.173, 9.531], [1.034, 1.041, 10.39], [1.049, 7.762, 10.352], [6.341, 1.049, 10.378], [6.336, 7.766, 10.366], [1.586, 4.387, 10.472], [1.612, 11.108, 10.433], [6.941, 4.409, 10.309], [6.913, 11.144, 10.28], [4.248, 2.726, 11.346], [4.231, 9.446, 11.364], [9.623, 2.749, 11.362], [9.62, 9.441, 11.311], [3.601, 6.087, 11.317], [3.64, 12.802, 11.286], [9.006, 6.074, 11.37], [9.022, 12.859, 11.35], [0.038, 4.722, 12.415], [0.044, 11.444, 12.272], [5.366, 4.715, 12.061], [5.344, 11.404, 12.083], [2.601, 1.317, 12.154], [2.566, 8.066, 12.214], [7.928, 1.357, 12.247], [7.93, 8.087, 12.201], [5.228, 0.689, 12.452], [5.234, 7.421, 12.456], [-0.018, 0.823, 12.57], [-0.014, 7.47, 12.448], [2.75, 4.198, 12.614], [2.692, 10.844, 12.641], [7.998, 4.07, 12.412], [7.983, 10.788, 12.304], [1.061, 2.772, 13.331], [0.902, 9.435, 13.361], [6.215, 2.776, 13.212], [6.268, 9.461, 13.256], [1.602, 6.171, 13.598], [1.654, 12.85, 13.367], [7.03, 6.095, 13.192], [7.019, 12.778, 13.184], [7.742, 5.958, 15.544], [3.068, 3.537, 15.041], [8.69, 15.224, 14.494], [6.513, 9.61, 15.716], [3.751, 8.006, 14.302], [4.266, 12.385, 14.042], [9.391, 11.233, 14.264], [9.079, 8.138, 14.346], [4.455, 5.493, 14.137], [9.741, 4.412, 14.692], [6.953, 12.295, 15.606], [2.509, 10.347, 15.153], [4.827, 14.903, 14.842], [0.505, 14.248, 15.243], [5.4, 4.714, 16.432], [0.772, 3.176, 16.419], [6.733, 14.679, 16.512], [4.074, 8.927, 16.626], [10.011, 6.839, 16.473], [2.219, 12.555, 16.43], [8.783, 10.533, 16.624], [5.971, 7.267, 16.737], [1.692, 5.679, 16.273], [7.791, 3.525, 16.479], [4.676, 11.496, 16.498], [10.985, 9.264, 16.293], [2.987, 14.972, 16.639], [9.155, 13.241, 16.549], [6.955, 7.86, 18.876], [2.411, 5.939, 18.876], [8.469, 4.018, 18.876], [5.44, 11.703, 18.876], [0.897, 9.782, 18.876], [3.926, 15.545, 18.876], [9.984, 13.624, 18.876], [9.211, 6.573, 18.876], [4.668, 4.652, 18.876], [10.726, 16.179, 18.876], [7.697, 10.416, 18.876], [3.153, 8.494, 18.876], [6.182, 14.258, 18.876], [1.639, 12.337, 18.876], [4.683, 6.9, 20.3], [10.741, 4.978, 20.3], [6.198, 3.057, 20.3], [3.168, 10.742, 20.3], [9.227, 8.821, 20.3], [1.654, 14.585, 20.3], [7.712, 12.664, 20.3], [6.94, 5.612, 20.3], [2.396, 3.691, 20.3], [8.454, 15.219, 20.3], [5.425, 9.455, 20.3], [0.881, 7.534, 20.3], [3.91, 13.297, 20.3], [9.968, 11.376, 20.3], [7.712, 5.939, 22.657], [3.168, 4.018, 22.657], [9.227, 15.545, 22.657], [6.198, 9.782, 22.657], [1.654, 7.86, 22.657], [4.683, 13.624, 22.657], [10.741, 11.703, 22.657], [8.454, 8.494, 22.657], [3.91, 6.573, 22.657], [9.968, 4.652, 22.657], [6.94, 12.337, 22.657], [2.396, 10.416, 22.657], [5.425, 16.179, 22.657], [0.882, 14.258, 22.657], [5.44, 4.978, 24.082], [0.897, 3.057, 24.082], [6.955, 14.585, 24.082], [3.926, 8.821, 24.082], [9.984, 6.9, 24.082], [2.411, 12.664, 24.082], [8.469, 10.742, 24.082], [6.182, 7.534, 24.082], [1.639, 5.612, 24.082], [7.697, 3.691, 24.082], [4.668, 11.376, 24.082], [10.726, 9.455, 24.082], [3.153, 15.219, 24.082], [9.211, 13.297, 24.082]]}, "structure_relaxed_by_DFT": {"cell_angstrom": [[10.602, 0.0, 0.0], [0.0, 13.449, 0.0], [0.0, 0.0, 29.582]], "elements": ["Ge", "Ge", "Ge", "Ge", "Ge", "Ge", "Ge", "Ge", "Ni", "Ni", "Ni", "Ni", "Ni", "Ni", "Ni", "Ni", "Ni", "Ni", "Ni", "Ni", "Ni", "Ni", "Ni", "Ni", "Ge", "Ge", "Ge", "Ge", "Ge", "Ge", "Ge", "Ge", "Ge", "Ge", "Ge", "Ge", "Ge", "Ge", "Ge", "Ge", "Ni", "Ni", "Ni", "Ni", "Ni", "Ni", "Ni", "Ni", "Ni", "Ni", "Ni", "Ni", "Ni", "Ni", "Ni", "Ni", "Ge", "Ge", "Ge", "Ge", "Ge", "Ge", "Ge", "Ge", "Ge", "Ge", "Ge", "Ge", "Ge", "Ge", "Ge", "Ge", "Ni", "Ni", "Ni", "Ni", "Ni", "Ni", "Ni", "Ni", "Ni", "Ni", "Ni", "Ni", "Ni", "Ni", "Ni", "Ni", "Ge", "Ge", "Ge", "Ge", "Ge", "Ge", "Ge", "Ge", "Ga", "Ga", "Ga", "Ga", "Ga", "Ga", "Ga", "Ga", "Ga", "Ga", "Ga", "Ga", "Ga", "Ga", "Ga", "Ga", "Ga", "Ga", "Ga", "Ga", "Ga", "Ga", "Ga", "Ga", "Ga", "Ga", "Ga", "Ga", "Ga", "Ga", "Ga", "Ga", "Ga", "Ga", "Ga", "Ga", "Ga", "Ga", "Ga", "Ga", "Ga", "Ga", "Ga", "Ga", "Ga", "Ga", "Ga", "Ga", "Ga", "Ga", "Ga", "Ga", "Ga", "Ga", "Ga", "Ga", "Ga", "Ga", "Ga", "Ga", "Ga", "Ga", "Ga", "Ga", "Ga", "Ga", "Ga", "Ga", "Ga", "Ga", "Ga", "Ga", "Ga", "Ga", "Ga", "Ga", "Ga", "Ga", "Ga", "Ga", "Ga", "Ga", "Ga", "Ga"], "positions_angstrom": [[4.358, 6.198, 5.501], [4.358, 12.922, 5.501], [9.659, 6.198, 5.501], [9.659, 12.922, 5.501], [3.594, 2.836, 5.5], [3.594, 9.56, 5.5], [8.894, 2.836, 5.5], [8.894, 9.56, 5.5], [10.572, 1.479, 6.398], [10.572, 8.204, 6.398], [5.272, 1.479, 6.398], [5.272, 8.204, 6.398], [2.68, 4.841, 6.398], [2.68, 11.566, 6.398], [7.98, 4.841, 6.398], [7.98, 11.566, 6.398], [5.226, 4.187, 6.594], [5.226, 10.911, 6.594], [10.527, 4.187, 6.594], [10.527, 10.911, 6.594], [2.724, 0.824, 6.593], [2.724, 7.549, 6.593], [8.025, 0.824, 6.593], [8.025, 7.549, 6.593], [1.0, 6.178, 7.316], [1.0, 12.902, 7.316], [6.301, 6.178, 7.316], [6.301, 12.902, 7.316], [1.65, 2.815, 7.316], [1.65, 9.54, 7.316], [6.951, 2.815, 7.316], [6.951, 9.54, 7.316], [4.265, 1.02, 8.42], [4.265, 7.744, 8.42], [9.566, 1.02, 8.42], [9.566, 7.744, 8.42], [3.685, 4.382, 8.421], [3.685, 11.106, 8.421], [8.986, 4.382, 8.421], [8.986, 11.106, 8.421], [0.029, 2.991, 9.187], [0.029, 9.715, 9.187], [5.33, 2.991, 9.187], [5.33, 9.715, 9.187], [2.622, 6.353, 9.187], [2.622, 13.078, 9.187], [7.922, 6.353, 9.187], [7.922, 13.078, 9.187], [5.284, 5.803, 9.524], [5.274, 12.536, 9.501], [10.594, 5.796, 9.526], [10.603, 12.52, 9.512], [2.658, 2.452, 9.51], [2.667, 9.164, 9.509], [7.982, 2.435, 9.531], [7.973, 9.165, 9.528], [1.036, 1.037, 10.374], [1.041, 7.754, 10.339], [6.331, 1.049, 10.356], [6.33, 7.77, 10.349], [1.595, 4.385, 10.446], [1.622, 11.104, 10.403], [6.956, 4.404, 10.315], [6.922, 11.141, 10.268], [4.256, 2.698, 11.35], [4.248, 9.408, 11.371], [9.629, 2.719, 11.353], [9.633, 9.412, 11.305], [3.594, 6.052, 11.315], [3.628, 12.772, 11.288], [8.99, 6.051, 11.363], [9.007, 12.828, 11.338], [0.033, 4.697, 12.362], [0.034, 11.414, 12.234], [5.369, 4.685, 12.064], [5.35, 11.368, 12.08], [2.6, 1.296, 12.154], [2.569, 8.031, 12.217], [7.925, 1.326, 12.215], [7.943, 8.059, 12.194], [5.229, 0.647, 12.412], [5.229, 7.384, 12.416], [-0.026, 0.789, 12.517], [-0.014, 7.437, 12.418], [2.745, 4.152, 12.587], [2.691, 10.81, 12.593], [8.015, 4.049, 12.426], [7.987, 10.754, 12.288], [1.04, 2.752, 13.327], [0.899, 9.413, 13.332], [6.218, 2.745, 13.228], [6.283, 9.418, 13.26], [1.611, 6.139, 13.566], [1.649, 12.826, 13.335], [7.025, 6.088, 13.198], [7.018, 12.753, 13.168], [7.727, 5.94, 15.557], [3.078, 3.481, 15.027], [8.652, 15.17, 14.464], [6.501, 9.552, 15.747], [3.773, 7.936, 14.308], [4.26, 12.332, 14.02], [9.405, 11.225, 14.253], [9.1, 8.18, 14.355], [4.419, 5.441, 14.108], [9.684, 4.385, 14.605], [6.943, 12.27, 15.6], [2.516, 10.323, 15.113], [4.8, 14.819, 14.79], [0.456, 14.213, 15.181], [5.344, 4.644, 16.391], [0.731, 3.131, 16.358], [6.722, 14.677, 16.48], [4.05, 8.92, 16.606], [10.0, 6.78, 16.438], [2.134, 12.513, 16.384], [8.766, 10.489, 16.596], [5.873, 7.172, 16.755], [1.712, 5.636, 16.26], [7.79, 3.509, 16.469], [4.665, 11.462, 16.482], [10.992, 9.244, 16.279], [2.983, 14.92, 16.627], [9.144, 13.22, 16.547], [6.956, 7.863, 18.865], [2.412, 5.941, 18.865], [8.47, 4.02, 18.865], [5.442, 11.705, 18.865], [0.898, 9.784, 18.865], [3.927, 15.548, 18.865], [9.985, 13.626, 18.865], [9.212, 6.575, 18.865], [4.669, 4.654, 18.865], [10.727, 16.182, 18.865], [7.698, 10.418, 18.865], [3.154, 8.497, 18.865], [6.183, 14.26, 18.865], [1.64, 12.339, 18.865], [4.684, 6.902, 20.29], [10.742, 4.981, 20.29], [6.199, 3.06, 20.29], [3.17, 10.744, 20.29], [9.228, 8.823, 20.29], [1.655, 14.587, 20.29], [7.713, 12.666, 20.29], [6.941, 5.615, 20.29], [2.397, 3.694, 20.29], [8.455, 15.221, 20.29], [5.426, 9.457, 20.29], [0.883, 7.536, 20.29], [3.912, 13.3, 20.29], [9.97, 11.378, 20.29], [7.713, 5.941, 22.647], [3.17, 4.02, 22.647], [9.228, 15.548, 22.647], [6.199, 9.784, 22.647], [1.655, 7.863, 22.647], [4.684, 13.626, 22.647], [10.742, 11.705, 22.647], [8.455, 8.497, 22.647], [3.912, 6.575, 22.647], [9.97, 4.654, 22.647], [6.941, 12.339, 22.647], [2.397, 10.418, 22.647], [5.426, 16.182, 22.647], [0.883, 14.26, 22.647], [5.442, 4.981, 24.071], [0.898, 3.06, 24.071], [6.956, 14.587, 24.071], [3.927, 8.823, 24.071], [9.985, 6.902, 24.071], [2.412, 12.666, 24.071], [8.47, 10.744, 24.071], [6.183, 7.536, 24.071], [1.64, 5.615, 24.071], [7.698, 3.693, 24.071], [4.669, 11.378, 24.071], [10.727, 9.457, 24.071], [3.154, 15.221, 24.071], [9.212, 13.3, 24.071]]}, "notes_on_the_results": {"warnings": ["The first layer's atoms have moved sideways against one another by 0.9 Å in rms, so that layer has turned or rearranged under the rest of the film, and the results are for that structure. In PET-MAD this placing takes 1.73 J/m² to part, against a median of 1.67 for all 16.", "The ceramic's top, from which the height is taken, is at its highest Ge, and 0.35 Å above the bare face's. Of the atoms in its outer 1 Å, 4 of 8 Ge have risen by 0.11 to 0.35 Å and 7 of 10 Ni have risen by 0.10 to 0.28 Å. The rest have kept their heights within 0.1 Å.", "Ga(010) is a costly face of α-Ga (1.32 J/m², against 0.75 for (100) by the same method), so it overstates how strongly gallium can hold.", "By PET-MAD's energies of known phases, these two would react, by 0.15 eV an atom. This is their contact before any new phase has grown."]}, "run_times": ["search of a film's placings with PET-MAD (180 atoms): 219 s on 16 vCPUs (Intel Xeon).", "r²SCAN+rVV10 relaxation of a slab (180 atoms): 361 s on 60 vCPUs (Intel Xeon).", "r²SCAN+rVV10 relaxation of a slab, 5 runs (84 to 96 atoms): 152 to 2,355 s each on 16 vCPUs (AMD EPYC, Intel Xeon)."]}